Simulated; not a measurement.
{"step": "Al(CH3)2* + NiCl2* → Al(CH3)2Cl* + NiCl*", "face": "Ni₂Al₃(10-11)", "about": "Part of a network of reactions for the thermal atomic layer deposition of Ni2Al3 on itself. The slab was cut from the crystal at rev-vdW-DF2's lattice (a = 4.023, c = 4.895 Å), and is 8.5 Å thick, with its lowest 56% of atoms held and Al outermost. In rev-vdW-DF2 it had the lowest surface energy of 27 endings of 9 low-index faces that aren't polar, each in its smallest cell, at chemical potentials midway between those of the film's equilibria with its two neighbouring solids. In rev-vdW-DF2's tests of this slab with Cl, CO and an adatom, a finer k-mesh than the energies' moved an energy of adsorption by up to 0.01 eV (0.9%), a wider cell (where the site was the same) by 0.01 eV (0.9%), and more held layers by 0.04 eV (2.9%), where the percentages are of those energies' mean size.", "method": "Plane-wave PAW DFT in our DFT code. rev-vdW-DF2 made the structures and vibrations, from starts that learned potentials proposed, and r²SCAN+rVV10, optB88-vdW and RPBE are single points on those structures. optB88-vdW is close kin to rev-vdW-DF2, so their agreement shows little, and RPBE has no dispersion, so it binds large fragments too weakly. A star marks what is adsorbed. Each fragment is alone in its cell on a clean face, where a film that grows is crowded and rough. Energies are electronic, with no zero-point energy unless they say so. The slab is Al60Ni30, with its lowest 50 atoms held, in a cell of 1.21 nm² by 27.5 Å, with a dipole correction. Its k-mesh is 2×2 shifted for structures and 3×3 for energies, which are extrapolated from a Gaussian smearing of 0.2 eV. Each energy had a search for lower electronic states. rev-vdW-DF2's also tested for a magnet, and the other methods have spin only where it found one. Wavenumbers are with the slab held still, so by the reduced mass the stretch of a bond to one of its atoms is too low, by up to about half where that atom is much the lighter. Reactants and products are each at their lowest found, and apart, from runs that aren't among those timed here. For a metal complex that any cycle doses, a whole silane, H2, O2, O3 and N2O, that is only among the forms in which it lands from the gas. Atoms count as bonded within 1.22 times the sum of their covalent radii plus 0.1 Å, and hollows of different stacking aren't told apart.", "search": "The learned potential PET-MAD began 18 scans and 40 guesses with the bonds half made, and refined the lowest. Another learned potential climbed from 32 copies of the lowest tops. DFT tried 1 of the lowest paths, and a lower one may exist. Moves between sites and conformers are taken to be faster than the step. One calculator jumped between all these structures, which is the likely cause of any warning on its trajectory's energy.", "known_errors": ["Against 15 barriers of small molecules on Ru, Rh, Ir and NiAl, derived from measurements (three are those of functionals that match molecular beams, one of them RPBE), the mean absolute error was 0.41 eV (46% of the mean size) in rev-vdW-DF2, 0.50 (55%) in r²SCAN+rVV10, 0.35 (39%) in optB88-vdW and 0.16 (18%) in RPBE. On average rev-vdW-DF2 put the 7 from the gas 0.56 eV (77%) too low, the 5 splittings on the surface 0.29 eV (31%) too low and the 3 recombinations 0.28 eV (22%) too high. In rev-vdW-DF2, 29 differences between them of over 0.2 eV (0.87 on average) were 58% off, and 86% had the right sign. So rev-vdW-DF2 missed our pass mark (0.2 eV and 25%, with differences under 50% off and 85% right in sign). RPBE met it. Trends between faces are barely tested. No measured case had a halogen, a precursor or a large ligand, or was on Mo or a silicide.", "In all 26 whole reactions that were checked against tabulated enthalpies (of metal halides, carbonyls and RuO₄), all four methods put the way from the gaseous precursor to the film too far uphill, by a mean 1.6 to 1.9 eV a molecule (47% to 57% of the mean size). Their spread doesn't show this error, and how it's shared among the steps is unknown.", "A random 162 steps were searched again on PET-MAD alone, about three times as hard and from another seed. In rev-vdW-DF2 its top was over 0.1 eV lower (about 14% of a typical barrier) in 24, and that much higher in 11. Only 10 of the lower ones were converged saddles that lead to the products, and those were at most 0.5 eV lower.", "As a test of the program alone, VASP made r²SCAN+rVV10 single points on the same structures for 1099 steps of smaller fragments without spin. Its barriers differed from our DFT code's by a mean 0.004 eV (0.6% of their mean size), and by at most 0.03."], "outcome": "The top is a saddle that was converged on DFT's forces, with a negative curvature along its mode. DFT relaxations from its two sides gave the structures before and after it. Those could stop at 0.05 eV/Å, so either may be a shelf and no true minimum. It's the highest point of a path of several stages, not all of which DFT followed.", "top_above_the_reactants_eV": {"rev-vdW-DF2": 0.11, "r²SCAN+rVV10": 0.22, "optB88-vdW": 0.08, "RPBE": 0.32, "range": "0.24 eV, 132% of their mean size (0.14 eV without RPBE)"}, "reaction_energy_eV": {"rev-vdW-DF2": -0.18, "r²SCAN+rVV10": -0.01, "optB88-vdW": -0.24, "RPBE": -0.15, "range": "0.23 eV, 159% of their mean size (0.23 eV without RPBE)", "signs": "too near zero to tell"}, "rates": {"about": "By transition-state theory, at kT/h over the highest in free energy of the top and the two sides, with no tunnelling, diffusion or count of equivalent paths. Where two fragments meet, a constant is per site, and is to be multiplied by both coverages. The adsorbate's atoms vibrate harmonically on a rigid slab, with imaginary modes and those under 50 cm⁻¹ raised to that, which understates the entropy of what is loosely bound.", "°C": [200, 300, 400], "forward": {"rev-vdW-DF2_zero_point_change_to_the_top_eV": 0.0, "rev-vdW-DF2_prefactor_over_the_top_at_300_°C_per_s": "7.3e+11", "log10_rate_constant_per_s": {"rev-vdW-DF2": [10.7, 10.9, 11.1], "r²SCAN+rVV10": [9.5, 9.9, 10.2], "optB88-vdW": [11.0, 11.1, 11.2], "RPBE": [8.5, 9.1, 9.5], "range": [2.5, 2.0, 1.7], "range_without_RPBE": [1.5, 1.2, 1.0]}}, "backward": {"rev-vdW-DF2_zero_point_change_to_the_top_eV": 0.0, "rev-vdW-DF2_prefactor_over_the_top_at_300_°C_per_s": "2.2e+12", "log10_rate_constant_per_s": {"rev-vdW-DF2": [9.3, 9.8, 10.2], "r²SCAN+rVV10": [9.9, 10.4, 10.7], "optB88-vdW": [8.9, 9.5, 10.0], "RPBE": [7.4, 8.2, 8.9], "range": [2.5, 2.2, 1.8], "range_without_RPBE": [1.0, 0.9, 0.7]}}}, "in_rev-vdW-DF2": {"apart": {"Al(CH3)2*": "Al to 4 Al; C to 1 Al", "NiCl2*": "Ni to 4 Al; Cl to 1 Al (×2)", "Al(CH3)2Cl*": "Al to 2 Al; C to 1 Al; Cl to 1 Al", "NiCl*": "Ni to 4 Al; Cl to 1 Al"}, "along_the_path": {"before": {"eV_against_the_top_on_the_structures_mesh": -0.11, "parting_Ni10–Cl12_Å": 2.34, "forming_Al1–Cl12_Å": 2.31, "bonded": "Al to 2 Al; C to 1 Al; Ni to 4 Al; Cl to 1 Al"}, "top": {"eV_against_the_top_on_the_structures_mesh": 0.0, "parting_Ni10–Cl12_Å": 3.22, "forming_Al1–Cl12_Å": 2.4, "bonded": "Al to 2 Al; C to 1 Al; Ni to 4 Al; Cl to 1 Al (×2)"}, "after": {"eV_against_the_top_on_the_structures_mesh": -0.13, "parting_Ni10–Cl12_Å": 3.96, "forming_Al1–Cl12_Å": 2.41, "bonded": "Al to 2 Al; C to 1 Al; Ni to 4 Al; Cl to 1 Al (×2)"}}, "at_the_top": {"bonds_to_the_slab_Å": {"Al1–Al(s)": [2.69, 2.94], "C6–Al(s)": [2.21], "Ni10–Al(s)": [2.33, 2.33, 2.38, 2.4], "Cl11–Al(s)": [2.32], "Cl12–Al(s)": [2.56]}, "own_bonds_Å": {"Al1–C2": 1.97, "Al1–C6": 2.17, "Al1–Ni10": 2.59, "Ni10–Cl11": 2.34, "Al1–Cl12": 2.4}, "bader_charge_e": -3.18, "bader_charges_e": {"Al1": 1.65, "C2": -0.69, "C6": -0.9, "Ni10": -1.7, "Cl11": -0.74, "Cl12": -0.85}, "work_function_eV": {"clean": 3.87, "with_it": 4.28}, "largest_move_of_a_slab_atom_Å": 0.31, "wavenumbers_cm-1": "21i 61 68 91 102 114 117 122 143 158 169 176 201 212 221 258 265 288 375 509 605 627 643 663 1171 1203 1365 1381 1392 1405 2855 2927 2931 3001 3005 3017", "structure_Å": "Al1 0.00 0.00 2.43; C2 -0.25 -0.64 4.28; H3 -1.29 -0.49 4.61; H4 0.41 -0.12 4.99; H5 -0.04 -1.72 4.34; C6 2.17 0.06 2.38; H7 2.03 0.87 3.12; H8 2.37 -0.88 2.92; H9 3.15 0.35 1.94; Ni10 -2.37 0.13 1.40; Cl11 -3.58 -1.58 2.44; Cl12 -0.30 2.38 2.43; Al(s) -0.77 -0.76 -0.03; Al(s) 1.91 -0.14 0.20; Al(s) -4.01 1.21 0.02; Al(s) -1.39 1.90 0.15; Al(s) -3.48 -1.49 0.13"}}, "run_times": ["a search for a fragment's poses with the learned potential PET-MAD (99 atoms): 460 s on 16 vCPUs (Intel Xeon).", "a search for a step's saddles with the learned potential PET-MAD (102 atoms): 1,706 s on 16 vCPUs (AMD EPYC).", "rev-vdW-DF2 search for a saddle and its ends in our DFT code, with the learned potential PET-MAD choosing the steps (102 atoms): 1,193 s on 16 vCPUs (AMD EPYC).", "rev-vdW-DF2 relaxation of a slab in our DFT code (90 atoms): 31 s on 16 vCPUs (AMD EPYC).", "rev-vdW-DF2 single point on a slab in our DFT code, with a search for lower electronic states, 3 runs (90 to 102 atoms): 22 to 587 s each on 16 vCPUs (AMD EPYC, Intel Xeon).", "r²SCAN+rVV10 single point on a slab in our DFT code, with a search for lower electronic states, 2 runs (90 to 102 atoms): 209 to 348 s each on 16 vCPUs (Intel Xeon).", "optB88-vdW single point on a slab in our DFT code, with a search for lower electronic states, 2 runs (90 to 102 atoms): 61 to 123 s each on 16 vCPUs (AMD EPYC, Intel Xeon).", "RPBE single point on a slab in our DFT code, with a search for lower electronic states, 2 runs (90 to 102 atoms): 178 to 205 s each on 16 vCPUs (Intel Xeon).", "searches for saddles and their ends with a learned potential, and not DFT (102 atoms): 35 s on one shared H100.", "rev-vdW-DF2 force constants of an adsorbate by finite differences in our DFT code, 2 runs (102 atoms): 733 to 787 s each on 16 vCPUs (Intel Xeon)."]}